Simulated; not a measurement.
{"formula": "RuRhZnSi", "space_group": "F-43m", "property": "Bader charges", "method": {"name": "r²SCAN, with Bader's analysis of the density", "program": "our DFT code", "known_error": "In our tests on over 100 crystals, our DFT code's and VASP's mean charges of an element differed by 0.01 e in the median, and by about 0.3 e at most, in perchlorates, where our DFT code's match a calculation with all the electrons."}, "notes": ["A Bader charge is not an oxidation state: in a salt it's usually smaller, and in an alloy it also counts how the atoms share the space.", "Our own script averages the atoms' charges, and gives any maximum of the density on a bond between two like atoms of a non-metal or metalloid to those atoms.", "Electrons between the atoms, as in an electride, count as an atom's unless the density has a maximum there."], "values": {"mean_charges_e": {"Ru": -0.57, "Rh": -0.68, "Zn": 0.55, "Si": 0.7}, "mean_basin_volumes_Å3": {"Ru": 15.5, "Rh": 15.4, "Zn": 9.4, "Si": 10.5}}, "structure": {"cell": {"a": 5.879}, "sites": [["Ru", "4a", 0, 0, 0], ["Rh", "4b", 0.5, 0.5, 0.5], ["Zn", "4c", 0.25, 0.25, 0.25], ["Si", "4d", 0.75, 0.75, 0.75]], "relaxed_in": "r²SCAN", "starting_structure": "a calculated one from the Alexandria database"}, "ground_state": {"method": "r²SCAN", "program": "our DFT code", "energy_above_hull_meV_per_atom": 19, "magnetic_order": "none"}, "run_times": {"this_property": ["Our DFT code, r²SCAN single point with Bader charges (4 atoms, 16×16×16 k-mesh): 13 s on 4 vCPUs (AMD EPYC)."]}}